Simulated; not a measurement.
{"formula": "ZrSi2", "space_group": "Cmmm", "property": "relaxed structure and formation energy", "method": {"name": "r²SCAN", "program": "dft", "known_error": "On alloys and other crystals with few anions or none in our tests, it missed measured formation enthalpies by 0.05 eV per atom and volumes by 1.5% on average. Its competing phases and elements may have used one too. Put on one zero, their energies agreed within 0.13 meV per atom in nine of ten, but about one magnetic run in fifty ended in another state."}, "notes": ["A learned potential took the relaxation's first steps, and DFT finished it. No distortion of lower symmetry was looked for, except any that an order of spins or orbitals brings, so the crystal may be unstable against one.", "The hull is built from a list of measured and predicted phases of these elements, in the same method. Most of those were relaxed by a learned potential and then loosely by DFT, which in a few left the potential's cell as it was.", "In our tests the cohesive energies of 22 transition metals missed by 0.4 eV per atom on average, and a compound carries its elements' errors in proportion.", "The states at the Fermi level are averaged over about 0.1 eV.", "A label such as Si1 counts that element's sites, in the structure's order.", "The formation energy is relative to ω-Zr (lower in r²SCAN than its usual form) and diamond Si."], "values": {"formation_energy_eV_per_atom": -0.556, "energy_above_hull_meV_per_atom": 102, "cohesive_energy_eV_per_atom": 5.56, "band_gap_eV": 0.0, "states_at_fermi_level_per_eV_per_atom": 0.28, "unenhanced_sommerfeld_coefficient_mJ_per_K2_per_mol_of_atoms": 0.66, "density_g_per_cm3": 4.81, "volume_Å3_per_atom": 16.97, "magnetic_order": "none", "dimensions_of_bonding": 3, "is_polar": false, "nearest_neighbours_Å": {"Si–Si": 2.39, "Zr–Si": 2.71}, "neighbours": {"Zr": "10 Si at 2.71 to 2.99 Å", "Si1": "4 Si at 2.58 Å and 4 Zr at 2.87 Å", "Si2": "4 Si at 2.58 Å and 4 Zr at 2.88 Å", "Si3": "2 Si at 2.39 Å (99° apart) and 6 Zr (4 at 2.71 and 2 at 2.99 Å)"}, "shortest_distances_of_other_pairs_Å": {"Zr–Zr": 3.64}, "lowest_mixture_of_other_formulas": [{"formula": "ZrSi", "space_group": "Cmcm", "share_of_atoms": 0.667, "formation_energy_eV_per_atom": -0.98, "structure_is_from": "the Materials Project"}, {"formula": "Si", "share_of_atoms": 0.333}], "energy_above_that_mixture_meV_per_atom": 98}, "measured": ["Measured on ZrSi2 (Cmcm): band gap 0 eV (metallic, no gap).", "Measured on ZrSi2 (phase not stated): band gap 0 eV (metallic, no gap).", "Measured on ZrSi2 (orthorhombic, Cmcm): density 4.88 g/cm³ (theoretical density).", "Measured on ZrSi2 (phase not stated): density 4.88 g/cm³ (orthorhombic).", "Measured on ZrSi2 (orthorhombic, Cmcm): formation enthalpy -151.1 kJ/mol, or -0.522 eV/atom.", "Measured on ZrSi2 (C49, Cmcm): formation enthalpy -159 kJ/mol, or -0.549 eV/atom (298 K).", "Measured on ZrSi2 (C49, Cmcm): formation enthalpy -159 kJ/mol (298 K).", "Measured on ZrSi2 (Cmcm): volume 16.71 Å³/atom (diffraction).", "Measured on ZrSi2 (Cmcm): volume 16.79 Å³/atom (diffraction)."], "structure": {"cell": {"a": 3.641, "b": 15.275, "c": 3.66}, "sites": [["Zr", "4i", 0, 0.3546, 0], ["Si", "2a", 0, 0, 0], ["Si", "2c", 0.5, 0, 0.5], ["Si", "4j", 0, 0.1994, 0.5]], "relaxed_in": "r²SCAN", "before_relaxation": {"source": "a calculated one from the Alexandria database", "space_group": "Cmmm", "cell": {"a": 3.658, "b": 15.2, "c": 3.682}, "sites": [["Zr", "4i", 0, 0.3544, 0], ["Si", "2a", 0, 0, 0], ["Si", "2c", 0.5, 0, 0.5], ["Si", "4j", 0, 0.1981, 0.5]]}}, "notes_on_the_results": {"notes": ["The crystal lies 102 meV per atom above another structure of this formula, a measured one (COD 1532424) in space group Cmcm. That structure has a formation energy of −0.658 eV per atom and 16.8 Å³ per atom, and is listed with 6 atoms in its primitive cell. On its own mesh of k-points, that structure's gap is zero in r²SCAN.", "No lower state came from starting with parallel spins.", "Its electrons could fill whole bands, but these overlap the next by at least 1.29 eV."]}, "run_times": {"relaxation_and_ground_state": ["The learned potential PET-MAD, first guess at the structure, which DFT may not use (6 atoms): 12 s on 4 vCPUs (AMD EPYC).", "r²SCAN single point, 5 runs (6 atoms): from 8 s (320 k-points, light settings) to 13 s (1,080 k-points) on 4 vCPUs (AMD EPYC), summing to 49 s.", "r²SCAN relaxation (6 atoms, 384 k-points, 6 steps): 13 s on 4 vCPUs (AMD EPYC).", "r²SCAN relaxation (6 atoms, 1,080 k-points, 5 steps): 13 s on 16 vCPUs (AMD EPYC).", "r²SCAN single point with band energies (6 atoms, 540 k-points, bands at 351 k-points): 8 s on 16 vCPUs (AMD EPYC).", "Together these used 11 vCPU-minutes."]}}